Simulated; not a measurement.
{"formula": "BiOI", "space_group": "P4/nmm", "property": "the optical frequencies, with the atoms that move in each", "method": {"name": "lattice dynamics at Γ, starting from the crystal as relaxed in vdW-DF3-opt2", "program": "VASP 6.6.1", "run_in": "vdW-DF3-opt2", "as_run": ["VASP calculated the vibrations at Γ from displacements in vdW-DF3-opt2, for the relaxed crystal."], "in_general": "The harmonic frequencies at the zone centre of the primitive cell are calculated in the ground state's own method and magnetic order, for a metal or an insulator. They leave out the longitudinal shift, anharmonicity and the rest of the zone, so they can't show that a crystal is stable. Against 15 or more crystals' measurements, r²SCAN's and HSE06's highest frequency was typically 2 or 3% off, more if soft. Our DFT code gives the force constants, or VASP the forces on displaced atoms, from which our own scripts take them. The scripts impose the crystal's symmetry and the acoustic sum rule, and find the modes."}, "notes": ["VASP calculated the vibrations at Γ from displacements in vdW-DF3-opt2, for the relaxed crystal."], "values": {"lowest_optical_vibration_at_Γ_in_cm⁻¹": 51, "highest_vibration_at_Γ_without_the_longitudinal_shift_in_cm⁻¹": 425}, "structure": {"origin_choice": 2, "cell": {"a": 4.009, "c": 9.17}, "sites": [["Bi", "2c", 0.25, 0.25, 0.1343], ["O", "2a", 0.75, 0.25, 0], ["I", "2c", 0.25, 0.25, 0.6652]], "relaxed_in": "vdW-DF3-opt2", "starting_structure": "a measured one from the Crystallography Open Database"}, "notes_on_the_results": {"notes": ["Optical vibrations at Γ in cm⁻¹, each with the element that has the largest share of its kinetic energy: 51 (×2, 62% I), 62 (×2, 100% I), 65 (×2, 100% Bi), 87 (92% I), 92 (64% I), 149 (92% Bi), 248 (×2, 95% O), 350 (100% O), 393 (×2, 100% O), 425 (95% O). In a polar crystal these are the transverse frequencies.", "Each element's frequency in cm⁻¹, if one of its atoms moved in every primitive cell, all in step, with the other atoms held, as a root mean square over sites and directions: Bi 89, O 346 and I 69. The root mean square of all the frequencies at Γ, with the three acoustic ones as zero, is 210 cm⁻¹."]}, "run_times": {"this_calculation": ["VASP, vdW-DF3-opt2 forces in one displaced cell for Γ phonons, 8 runs (6 atoms, 100 k-points): 25 to 83 s each on 16 vCPUs, summing to 7.1 min."]}}